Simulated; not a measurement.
{"material": "ZrO2 with Al on 12.5% of the cation sites, Si on 6.25% of the cation sites and compensating vacancies on 3.12% of the O sites, stress-free", "series": ["Fluorite oxides with 4 Al on cation sites, 2 Si on cation sites and 2 anion vacancies, in a cell of 32 formula units, stress-free: the host changes", "ZrO2 with 2n Al on cation sites, n Si on cation sites and n anion vacancies, in a cell of 32 formula units, stress-free: the number n changes", "ZrO2 with 4 X on cation sites, 2 Si on cation sites and 2 anion vacancies, in a cell of 32 formula units, stress-free: the element X changes", "ZrO2 with 4 Al on cation sites, 2 X on cation sites and 2 anion vacancies, in a cell of 32 formula units, stress-free: the element X changes"], "method": "Plane-wave PAW DFT in our DFT code, with static nuclei, in a neutral periodic cell of 32 formula units, Zr26Al4Si2O62. Structures were searched with the learned potential PET-MAD, which also proposed the steps, and relaxed on r²SCAN+rVV10's forces at the k-point (¼, ¼, ¼). Values in r²SCAN, PBEsol and LDA are each relaxed again in that functional, on its own lattice, and HSE06's are single points on the r²SCAN+rVV10 structures. Energies, gaps and charges are taken on four k-points that include Γ, after a search for lower electronic states, which also tries spin in the main method, and in the others if the gap is narrow. A gap is between the last filled and the first empty level there, a defect's included. The smooth cutoff is centred at 570 eV, or 510 eV in HSE06. The cell's edges are free and its angles held, but for the monoclinic phase's own. The polar phase's long axis is a, its polar and spacer layers alternate along b, and its polar axis is c. Space groups are those of the pure oxides. Each phase was tested for a plateau by relaxing its atoms further, towards 0.001 eV/Å, and then its cell if they moved, and any fall of over 0.5 meV per formula unit was kept. The cations are in one fixed quasi-random arrangement. Coordinations are Hoppe's effective ones, with their weighted bond lengths. PET-MAD tried each compensating vacancy or guest anion on each site in turn, separately in each stress-free phase. With several such vacancies that reaches only a few of their arrangements, so a phase's lowest one may lie several to tens of meV per formula unit under the one that is given. The search for the tetragonal phase leans against forms in which Hf and Zr lose their eighth bond, and of two searches for a sevenfold phase, one that keeps it whole is preferred to one that half collapses. Two cells' levels are lined up by the mean electrostatic potential at their O atoms. There is no vibrational, surface or interface energy.", "known_errors": ["The checks against measurements give mean differences, for r²SCAN+rVV10 unless another method is named. Our marks were set beforehand. A value's is in brackets, and changes between compositions or stresses have to be within 50% of their size, with 80% going the right way.", "The polar phase's lattice constants, against measured ones of HfO2 with Ce, Y or Zr and of ZrO2: 0.6% off on 16 values (mark 1%). This met our marks.", "The HSE06 gap, against a film of Hf0.5Zr0.5O2: 6% too high on 1 value (mark 10%). This met our marks.", "The tetragonal phase's energy over the monoclinic's at 0 K, against the heats of that change in hot HfO2 and ZrO2: 28% too high on 2 values (mark 30%); the change is 98% off. This missed our marks.", "Whether the dopants with which one lab found a high remanent polarisation (Y, La, Sr, Ba, Nd, Sm and Er) favour polar over monoclinic HfO2, at 6.25%, more than those with a low one (Al, Ga, In, Mg, Co and Ni): 42 of 42 pairs go the right way. This met our marks. The order within either group wasn't tested.", "Which way HfO2's phases move with more Y, Sr, Ba, Mg or Ce, against experiment: 5 of 6 go the right way. This met our marks. The wrong one is Mg's.", "Other dopants weren't checked, nor the effects of vacancies or strain.", "VASP's r²SCAN+rVV10 differs by 6% on 23 energies (of 36 meV per formula unit on average).", "In undoped crystals, on 33 energies (of 47 meV per formula unit on average), the differences from the RPA are 6% for r²SCAN+rVV10, 33% for r²SCAN, 13% for PBEsol, 35% for LDA and 50% for HSE06.", "A doped cell's stress-free phases are searched twice, the second time harder. So a lower form may remain.", "Another quasi-random arrangement of the dopants changed 84 energies between phases by 24% on average, and 28 meV per formula unit at most."], "doubts": ["Some of these results are doubtful; see the notes after them."], "energy_over_the_polar_phase_meV_per_formula_unit": {"monoclinic (P2₁/c)": {"r²SCAN+rVV10": -81.8, "r²SCAN": -102.3, "PBEsol": -96.4, "HSE06": -108.9, "methods_agree_on_the_sign": "yes among these, but the polar phase isn't kept in LDA"}, "antipolar orthorhombic (Pbca)": {"r²SCAN+rVV10": -38.2, "r²SCAN": -29.0, "PBEsol": -37.0, "HSE06": -26.6, "methods_agree_on_the_sign": "yes among these, but the polar phase isn't kept in LDA"}, "tetragonal (P4₂/nmc)": {"r²SCAN+rVV10": -128.3, "r²SCAN": -121.3, "PBEsol": -118.3, "HSE06": -120.6, "methods_agree_on_the_sign": "yes among these, but the polar phase isn't kept in LDA"}}, "lowest_of_these": {"r²SCAN+rVV10": "tetragonal", "r²SCAN": "tetragonal", "PBEsol": "tetragonal", "HSE06": "tetragonal"}, "r²SCAN+rVV10_over_the_polar_phase_in_two_other_quasi_random_arrangements_searched_once_meV_per_formula_unit": ["no polar phase was found", {"monoclinic": 11.8, "antipolar": 69.6, "tetragonal": -63.9}], "changes": {"from": "ZrO2, stress-free", "the monoclinic (P2₁/c) phase's energy over the polar phase's, in meV per formula unit": {"r²SCAN+rVV10": -47.6, "r²SCAN": -51.9, "PBEsol": -43.7, "HSE06": -46.2, "methods_agree_on_the_sign": "yes among these, but the polar phase isn't kept in LDA"}, "the antipolar orthorhombic (Pbca) phase's energy over the polar phase's, in meV per formula unit": {"r²SCAN+rVV10": -24.4, "r²SCAN": -19.0, "PBEsol": -25.8, "HSE06": -19.2, "methods_agree_on_the_sign": "yes among these, but the polar phase isn't kept in LDA"}, "the tetragonal (P4₂/nmc) phase's energy over the polar phase's, in meV per formula unit": {"r²SCAN+rVV10": -155.1, "r²SCAN": -151.7, "PBEsol": -144.3, "HSE06": -152.3, "methods_agree_on_the_sign": "yes among these, but the polar phase isn't kept in LDA"}, "the polar phase's gap, in eV": {"r²SCAN+rVV10": -0.53, "r²SCAN": -0.52, "PBEsol": -0.47, "HSE06": -0.55, "methods_agree_on_the_sign": "yes among these, but the polar phase isn't kept in LDA"}, "the polar phase's last filled and first empty levels, in eV": {"HSE06": [0.09, -0.47]}}, "phases": {"polar orthorhombic (Pca2₁)": {"search": "PET-MAD relaxed 411 starts, of which 48 kept this phase, and r²SCAN+rVV10 refined 2.", "r²SCAN+rVV10": {"a_b_c_A": [5.263, 5.004, 5.027], "volume_per_cation_site_A3": 33.1, "by_element": {"Al": {"coordination": 5.2, "bond_A": 1.924, "bader_charge_e": 2.6}, "Zr": {"coordination": 6.1, "bond_A": 2.116, "bader_charge_e": 2.68}, "Si": {"coordination": 4.0, "bond_A": 1.662, "bader_charge_e": 3.3}, "O": {"coordination": 2.8, "bond_A": 2.029, "bader_charge_e": -1.4}}, "mean_anion_shifts_from_fluorite_A": {"tetragonal_along_a": 0.379, "polar_along_c": 0.157, "antipolar_along_c": 0.237}, "rms_shift_from_the_pure_phase_A": 0.33}, "r²SCAN": {"a_b_c_A": [5.297, 5.013, 5.042]}, "PBEsol": {"a_b_c_A": [5.246, 4.995, 5.018]}, "gap_eV": {"r²SCAN+rVV10": 3.87, "r²SCAN": 3.88, "PBEsol": 3.4, "HSE06": 4.97}, "lowest_sites_found": [{"what": "anion vacancy", "bonded_sites": ["Si", "Zr", "Zr"], "nearest_dopant_A": 2.1, "nearest_vacancy_A": 3.1}, {"what": "anion vacancy", "bonded_sites": ["Si", "Zr", "Zr", "Zr"], "nearest_dopant_A": 2.2, "nearest_vacancy_A": 3.1}]}, "monoclinic (P2₁/c)": {"search": "PET-MAD relaxed 323 starts, of which 189 kept this phase, and r²SCAN+rVV10 refined 12.", "r²SCAN+rVV10": {"a_b_c_A": [5.297, 5.096, 5.095], "angles_deg": [90.0, 90.0, 99.1], "volume_per_cation_site_A3": 33.95, "by_element": {"Al": {"coordination": 5.0, "bond_A": 1.883, "bader_charge_e": 2.59}, "Zr": {"coordination": 6.3, "bond_A": 2.119, "bader_charge_e": 2.68}, "Si": {"coordination": 4.6, "bond_A": 1.738, "bader_charge_e": 3.3}, "O": {"coordination": 2.9, "bond_A": 2.035, "bader_charge_e": -1.4}}}, "r²SCAN": {"a_b_c_A": [5.355, 5.104, 5.1], "angles_deg": [90.0, 90.0, 98.8]}, "PBEsol": {"a_b_c_A": [5.277, 5.09, 5.103], "angles_deg": [90.0, 90.0, 99.5]}, "LDA": {"a_b_c_A": [5.221, 5.045, 5.072], "angles_deg": [90.0, 90.0, 99.4]}, "gap_eV": {"r²SCAN+rVV10": 4.12, "r²SCAN": 4.31, "PBEsol": 3.53, "LDA": 3.47, "HSE06": 5.21}, "last_filled_and_first_empty_levels'_shifts_from_the_polar_phase_eV": {"HSE06": [0.07, 0.31]}, "lowest_sites_found": [{"what": "anion vacancy", "bonded_sites": ["Al", "Si", "Zr"], "nearest_dopant_A": 2.0, "nearest_vacancy_A": 2.8}, {"what": "anion vacancy", "bonded_sites": ["Al", "Si", "Zr"], "nearest_dopant_A": 2.1, "nearest_vacancy_A": 2.8}]}, "antipolar orthorhombic (Pbca)": {"search": "PET-MAD relaxed 395 starts, of which 148 kept this phase, and r²SCAN+rVV10 refined 8.", "r²SCAN+rVV10": {"a_b_c_A": [5.145, 4.995, 5.049], "volume_per_cation_site_A3": 32.44, "by_element": {"Al": {"coordination": 5.5, "bond_A": 1.935, "bader_charge_e": 2.6}, "Zr": {"coordination": 6.5, "bond_A": 2.135, "bader_charge_e": 2.68}, "Si": {"coordination": 4.2, "bond_A": 1.68, "bader_charge_e": 3.3}, "O": {"coordination": 3.0, "bond_A": 2.045, "bader_charge_e": -1.4}}}, "r²SCAN": {"a_b_c_A": [5.157, 5.009, 5.059]}, "PBEsol": {"a_b_c_A": [5.137, 4.989, 5.04]}, "LDA": {"a_b_c_A": [5.091, 4.95, 5.004]}, "gap_eV": {"r²SCAN+rVV10": 3.85, "r²SCAN": 3.85, "PBEsol": 3.35, "LDA": 3.38, "HSE06": 4.99}, "last_filled_and_first_empty_levels'_shifts_from_the_polar_phase_eV": {"HSE06": [0.24, 0.27]}, "lowest_sites_found": [{"what": "anion vacancy", "bonded_sites": ["Si", "Si", "Zr"], "nearest_dopant_A": 2.0, "nearest_vacancy_A": 4.8}, {"what": "anion vacancy", "bonded_sites": ["Al", "Al", "Zr", "Zr"], "nearest_dopant_A": 2.2, "nearest_vacancy_A": 4.8}]}, "tetragonal (P4₂/nmc)": {"search": "PET-MAD relaxed 179 starts, of which 167 kept this phase, and r²SCAN+rVV10 refined 17.", "r²SCAN+rVV10": {"a_b_c_A": [5.177, 5.022, 5.008], "volume_per_cation_site_A3": 32.55, "by_element": {"Al": {"coordination": 4.7, "bond_A": 1.871, "bader_charge_e": 2.59}, "Zr": {"coordination": 6.4, "bond_A": 2.135, "bader_charge_e": 2.69}, "Si": {"coordination": 4.0, "bond_A": 1.656, "bader_charge_e": 3.3}, "O": {"coordination": 2.8, "bond_A": 2.029, "bader_charge_e": -1.4}}, "rms_shift_from_the_pure_phase_A": 0.3, "share_of_Hf_and_Zr_with_eight_bonds_of_those_that_vacancies_allow": 0.82}, "r²SCAN": {"a_b_c_A": [5.199, 5.032, 5.018]}, "PBEsol": {"a_b_c_A": [5.159, 5.015, 5.0]}, "LDA": {"a_b_c_A": [5.1, 4.977, 4.966]}, "gap_eV": {"r²SCAN+rVV10": 4.27, "r²SCAN": 4.29, "PBEsol": 3.79, "LDA": 3.79, "HSE06": 5.41}, "last_filled_and_first_empty_levels'_shifts_from_the_polar_phase_eV": {"HSE06": [-0.04, 0.4]}, "lowest_sites_found": [{"what": "anion vacancy", "bonded_sites": ["Si", "Zr", "Zr", "Zr"], "nearest_dopant_A": 2.0, "nearest_vacancy_A": 7.6}, {"what": "anion vacancy", "bonded_sites": ["Al", "Al", "Zr", "Zr"], "nearest_dopant_A": 2.4, "nearest_vacancy_A": 7.6}]}, "non-polar orthorhombic (Pbcn)": {"search": "PET-MAD relaxed 395 starts, of which 17 kept this phase, and r²SCAN+rVV10 refined 3.", "not_found": "In r²SCAN+rVV10 it distorted past our own limits for counting it as that phase. It ended 0.37 Å rms from the pure Pbcn phase, with 1 atom over 0.7 Å from its sites, and 49% of the way to the tetragonal phase. That end lies at +0.6 meV per formula unit from the polar phase."}}, "r²SCAN+rVV10_structure_of_the_polar_phase": {"cell_A": [[10.527, 0.0, 0.0], [0.0, 10.008, 0.0], [0.0, 0.0, 10.054]], "fractional_positions": {"Al": "0.0221 0.9875 0.9931; 0.5295 0.4985 0.5046; 0.4904 0.7586 0.7605; 0.7196 0.4902 0.2605", "Zr": "0.0080 0.9995 0.5004; 0.9774 0.2245 0.2405; 0.9863 0.2313 0.7547; 0.0203 0.5182 0.9805; 0.9853 0.4795 0.5201; 0.9872 0.7511 0.2475; 0.9790 0.7513 0.7387; 0.2299 0.0068 0.2494; 0.2374 0.0089 0.7619; 0.2790 0.2710 0.0215; 0.2619 0.2412 0.4976; 0.2470 0.5134 0.7269; 0.2884 0.7515 0.9740; 0.2703 0.7446 0.5085; 0.5084 0.0172 0.0150; 0.5103 0.0046 0.5041; 0.4869 0.2459 0.7514; 0.5295 0.5166 0.9930; 0.4790 0.7387 0.2514; 0.7335 0.0007 0.2390; 0.7293 0.9984 0.7556; 0.7658 0.2520 0.0008; 0.7587 0.2414 0.4936; 0.7278 0.5157 0.7338; 0.7688 0.7413 0.9957; 0.7499 0.7322 0.4809", "Si": "0.2306 0.5025 0.2719; 0.5026 0.2652 0.2729", "O": "0.1498 0.1697 0.1406; 0.1045 0.1312 0.3802; 0.1396 0.1390 0.6292; 0.0878 0.1153 0.8797; 0.1666 0.4162 0.3973; 0.0786 0.3989 0.6740; 0.1874 0.4126 0.9208; 0.1158 0.5726 0.1839; 0.1226 0.6318 0.5917; 0.1254 0.6488 0.8622; 0.0696 0.9086 0.1499; 0.1574 0.8647 0.3838; 0.0906 0.8937 0.6531; 0.1730 0.8987 0.9194; 0.4186 0.1689 0.1642; 0.3438 0.0871 0.3999; 0.3881 0.1020 0.6413; 0.3488 0.1142 0.9044; 0.3033 0.4017 0.1753; 0.4321 0.3423 0.4038; 0.3181 0.3364 0.6707; 0.4368 0.3557 0.9227; 0.4071 0.6356 0.0958; 0.3084 0.6298 0.3308; 0.3766 0.5755 0.5740; 0.3847 0.6173 0.8405; 0.3332 0.8807 0.1399; 0.4224 0.8416 0.4188; 0.3299 0.8260 0.6813; 0.4351 0.8585 0.9032; 0.6566 0.1276 0.1110; 0.5968 0.1555 0.3580; 0.6373 0.1353 0.6191; 0.5953 0.1372 0.8739; 0.5779 0.3805 0.1841; 0.6822 0.4092 0.4231; 0.5718 0.3980 0.6552; 0.6825 0.4078 0.9045; 0.6686 0.6076 0.1212; 0.5883 0.6208 0.3669; 0.6233 0.6351 0.6099; 0.6181 0.6591 0.8640; 0.5725 0.8935 0.1707; 0.6702 0.9071 0.4170; 0.5692 0.8931 0.6719; 0.6783 0.9122 0.9332; 0.9038 0.1005 0.0996; 0.8567 0.1033 0.3613; 0.8889 0.1076 0.6160; 0.8338 0.1416 0.8513; 0.8371 0.3622 0.1737; 0.9300 0.3265 0.4143; 0.8383 0.3634 0.6487; 0.9405 0.3483 0.9275; 0.9221 0.6478 0.0894; 0.8509 0.5996 0.3484; 0.8731 0.6161 0.6110; 0.8697 0.6088 0.8580; 0.8217 0.8402 0.1747; 0.9197 0.8363 0.4203; 0.8209 0.8474 0.6575; 0.9236 0.8688 0.9008"}}, "notes_on_the_results": {"doubts": ["The cell that is listed as the polar phase is strongly distorted, and lies 33% of the way to the tetragonal phase. The other energies count from it.", "In LDA, the polar phase relaxed to a structure nearer to the tetragonal phase. It ended 0.45 Å rms from the pure tetragonal phase, with 8 atoms over 0.7 Å from its sites, and 22% of the way to the antipolar phase."]}, "run_times": ["one phase's search with PET-MAD, and its r²SCAN+rVV10 relaxations in our DFT code, 20 runs (94 atoms): 650 to 7,063 s each on 8 vCPUs (AMD EPYC, Intel Xeon).", "tighter r²SCAN+rVV10 relaxations of the phases in our DFT code, 11 runs (94 atoms): 67 to 187 s each on 8 vCPUs (Intel Xeon).", "r²SCAN+rVV10 single points in our DFT code, with a search for lower electronic states and Bader charges (94 atoms): 1,340 s on 8 vCPUs (Intel Xeon).", "the phases, bands and saddle relaxed again in r²SCAN, in our DFT code, with steps from PET-MAD (94 atoms): 300 s on 8 vCPUs (Intel Xeon).", "tighter r²SCAN relaxations of the phases in our DFT code (94 atoms): 243 s on 8 vCPUs (Intel Xeon).", "r²SCAN single points in our DFT code, with a search for lower electronic states (94 atoms): 426 s on 8 vCPUs (Intel Xeon).", "the phases, bands and saddle relaxed again in PBEsol, in our DFT code, with steps from PET-MAD (94 atoms): 157 s on 8 vCPUs (AMD EPYC).", "tighter PBEsol relaxations of the phases in our DFT code (94 atoms): 408 s on 8 vCPUs (Intel Xeon).", "PBEsol single points in our DFT code, with a search for lower electronic states (94 atoms): 140 s on 8 vCPUs (Intel Xeon).", "the phases, bands and saddle relaxed again in LDA, in our DFT code, with steps from PET-MAD (94 atoms): 727 s on 8 vCPUs (Intel Xeon).", "tighter LDA relaxations of the phases in our DFT code (94 atoms): 171 s on 8 vCPUs (Intel Xeon).", "LDA single points in our DFT code, with a search for lower electronic states (94 atoms): 64 s on 8 vCPUs (Intel Xeon).", "HSE06 single points in our DFT code, with a search for lower electronic states (94 atoms): 1,705 s on 16 vCPUs (Intel Xeon).", "r²SCAN+rVV10 single points in our DFT code, with a search for lower electronic states (94 atoms): 411 s on 8 vCPUs (Intel Xeon).", "HSE06 single points in our DFT code, with a search for lower electronic states (94 atoms): 13 s on one H100."]}